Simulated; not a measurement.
{"formula": "Cu3Si", "space_group": "I4/mmm", "property": "electric field gradients and quadrupole couplings", "method": {"name": "r²SCAN", "program": "dft", "known_error": "In our tests on 74 crystals, 83 quadrupole couplings of various elements lay typically 10% from the measured ones, and within 25% four times in five, though small ones can be far off."}, "notes": ["The gradients are for atoms at rest. Vzz is the tensor's principal value of largest size. A coupling is the size of eQVzz/h, for the isotope's tabulated quadrupole moment Q (Stone, IAEA, INDC(NDS)-0833, 2021). A site's number counts its element's sites in the structure's order."], "caution": "Some of these results are doubtful; see the notes after them.", "values": {"sites": {"Cu1": {"Vzz_1e21_V_per_m2": -3.48, "asymmetry": 0.01, "Vzz_axis": "at right angles to c", "isotope": "63Cu", "quadrupole_coupling_size_MHz": 18.5, "highest_NQR_line_MHz": 9.26}, "Cu2": {"Vzz_1e21_V_per_m2": 1.03, "asymmetry": 0.0, "Vzz_axis": "along c", "isotope": "63Cu", "quadrupole_coupling_size_MHz": 5.48, "highest_NQR_line_MHz": 2.74}, "Cu3": {"Vzz_1e21_V_per_m2": -2.79, "asymmetry": 0.0, "Vzz_axis": "along c", "isotope": "63Cu", "quadrupole_coupling_size_MHz": 14.9, "highest_NQR_line_MHz": 7.43}, "Si": {"Vzz_1e21_V_per_m2": 0.06, "asymmetry": 0.0}}}, "structure": {"cell": {"a": 3.599, "c": 14.343}, "sites": [["Cu", "4c", 0, 0.5, 0], ["Cu", "4d", 0, 0.5, 0.25], ["Cu", "4e", 0, 0, 0.1235], ["Si", "4e", 0, 0, 0.3733]], "relaxed_in": "r²SCAN", "starting_structure": "a calculated one from the Alexandria database"}, "ground_state": {"method": "r²SCAN", "program": "dft", "energy_above_hull_meV_per_atom": 36, "magnetic_order": "none"}, "notes_on_the_results": {"notes": ["At Cu2, a coarser mesh of k-points changes the gradient by 10%.", "By Löwdin's projections, Cu1's d orbitals hold 9.73 electrons, and dxy + dx²−y² − (dxz + dyz)/2 − dz² is −0.06, with z along the axis of Vzz; Cu2's d orbitals hold 9.73 electrons, and dxy + dx²−y² − (dxz + dyz)/2 − dz² is +0.03, with z along the axis of Vzz; Cu3's d orbitals hold 9.73 electrons, and dxy + dx²−y² − (dxz + dyz)/2 − dz² is −0.06, with z along the axis of Vzz. These counts move charge from anions to cations, so they compare only between sites with like neighbours, and to about 0.03 electron. A positive imbalance makes Vzz more positive, but uneven p orbitals, which aren't counted, often outweigh it.", "At Si, a coarser mesh of k-points may change the gradient by up to a quarter, or by 0.04 × 10²¹ V/m² where it is small.", "The remaining notes are on the crystal's structure and ground state.", "Another structure of this formula, one built by analogy in space group Pmmn, lies 24 meV per atom below the crystal."]}, "run_times": {"this_property": ["r²SCAN single point with electric field gradients (8 atoms, 4,096 k-points): 12 s on 16 vCPUs (AMD EPYC).", "r²SCAN single point with electric field gradients (8 atoms, 1,944 k-points): 24 s on 4 vCPUs (AMD EPYC).", "r²SCAN single point (8 atoms, 1,125 k-points): 20 s on 4 vCPUs (AMD EPYC).", "Together these used 6.1 vCPU-minutes."]}}